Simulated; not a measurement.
{"formula": "Ba2LaF8", "space_group": "Immm", "property": "magnetic moments under pressure", "method": {"name": "r²SCAN, from cells of slightly less and more volume with the shape and atoms relaxed, at 0 K", "program": "dft", "known_error": "In our tests of r²SCAN on three strongly magnetic metals, the net moment's fall with pressure was within 12% of the measured one in two of them, but three times too small in YFe₂, and in 29 crystals whose d ln m/d ln V was 1 or more, another meta-GGA found no magnetic order in half, and typically differed by a factor of two in the rest."}, "notes": ["The remaining notes are on the crystal's structure and ground state.", "r²SCAN can give a metal moments that are too large, or that the real one lacks, and can choose the wrong order."], "caution": "The crystal's structure or ground state is in some doubt; see the notes after the results.", "values": {"log_moment_slope_with_log_volume": 0.01, "hydrostatic_bulk_modulus_GPa": 71.7}, "structure": {"cell": {"a": 4.425, "b": 5.963, "c": 12.85}, "sites": [["Ba", "4i", 0, 0, 0.3222], ["La", "2a", 0, 0, 0], ["F", "4h", 0, 0.2744, 0.5], ["F", "4j", 0.5, 0, 0.1824], ["F", "8l", 0, 0.2586, 0.1396]], "relaxed_in": "r²SCAN", "starting_structure": "a calculated one from the Alexandria database"}, "ground_state": {"method": "r²SCAN", "program": "dft", "energy_above_hull_meV_per_atom": 59, "magnetic_order": "ferromagnetic", "kind_of_order_is_decided_in_this_method": false}, "notes_on_the_results": {"notes": ["With 2% less and more volume (steps of 0.02 in ln V), and the shape and atoms relaxed, in the same magnetic order, the pressure changes by +1.52 and −1.35 GPa, which is a bulk modulus of 71.7 GPa. Each 1% of volume changes a by 0.27%, b by 0.28% and c by 0.45%.", "The integral of the spin density's size, which is 0.10 μB per atom, changes by −0.03% when squeezed and by +0.01% when stretched, so d ln m/d ln V is 0.01. The net moment doesn't change.", "The remaining notes are on the crystal's structure and ground state.", "The crystal's relaxation began in space group C2/m with 11 atoms in the primitive cell, and ended within 0.03 Å of the higher symmetry of space group Immm.", "The magnetic order is undecided, since the lowest states are too close to rank with confidence.", "The ground state's Fermi level lies about 0.2 eV below a gap of about 6.6 eV, with 1 hole between them for every 11 atoms. The crystal's carriers and moments are those of holes in its anions' p bands. A functional without exact exchange spreads such holes too far, and so can a hybrid on the same symmetric structure. A real crystal would probably trap them, on single anions or in bonds between two, and not be a magnetic metal."]}, "run_times": {"this_property": ["r²SCAN relaxation in a fixed cell, 9 runs (11 atoms, 540 k-points, spin-polarised): from 14 s (2 steps) to 84 s (6 steps) on 16 vCPUs (AMD EPYC), summing to 5.6 min."]}}